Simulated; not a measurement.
{"title": "HCl splitting its H–Cl bond, from starts over AlCl and O, on chlorinated α-Al₂O₃(0001), with 5.1 terminal Cl and 5.1 bridging OH per nm²", "sort": "a cation's further halogenation", "process": "chemical etching, by neutral molecules or atoms in a vacuum, with no ions, light or solvent", "equation": "*AlCl + HCl(g) → *AlCl–Cl + H (on 1 O)", "notation": "A star marks an atom that is bound to the rest of the solid, a dot a dangling bond, and (g) one molecule or atom in the gas. A cation is written with every halogen that touches it, shared ones included, and without its other anions, so that isn't its valence.", "surface": "chlorinated α-Al₂O₃(0001), with 5.1 terminal Cl and 5.1 bridging OH per nm².", "molecules": ["HCl, hydrogen chloride"], "series": [{"series": "A molecule parts over two of the surface's atoms (the proton's relay: none; the surface: chlorinated α-Al₂O₃(0001), with 5.1 terminal Cl and 5.1 bridging OH per nm²; the site: 1; the cation's halogens: Cl; the atoms to which its halves are drawn: Al and O)", "what_changes": "the etchant", "here": "HCl"}, {"series": "A molecule parts over two of the surface's atoms (the etchant: HCl; the proton's relay: none; the cation's halogens: Cl; the atoms to which its halves are drawn: a cation and O)", "what_changes": "the surface and its site", "here": "chlorinated α-Al₂O₃(0001), with 5.1 terminal Cl and 5.1 bridging OH per nm²; site 1, Al and O"}], "method": {"slab": "The slab was cut from the bulk crystal, with 4 Al–O₃–Al layers, of which the lowest is held. One HCl was split at each outer Al. Its back has the same ending, which is held too. For this record DFT relaxed all but the 49 held atoms of the slab's 168 (Al₅₆H₁₄O₈₄Cl₁₄), in a periodic cell of 12.58 by 12.58 Å at 120° (1.37 nm²) that is 27.5 Å high. The cell's sides and the held atoms' places were set beforehand, with our DFT code, another plane-wave PAW code.", "dft": "Plane-wave PAW DFT in VASP 6.6.1, with a cutoff of 500 eV, the Γ point alone, Gaussian smearing of 0.01 eV and a dipole correction. Each gas is one molecule in a box, at the same cutoff. The PAW datasets are VASP's Al, Cl_h, H_GW and O_GW_new, whose projectors are applied in real space on slabs. Structures were converged on r²SCAN+rVV10's own forces, to 0.03 eV/Å unless a doubt says otherwise, by our optimiser, in which a learned potential only chooses the next point. Each energy is then a single point from a fresh start, with its total moment held at a whole number. Where a closed shell on a slab had orbitals that polarise easily, or a narrow gap, a start with opposed moments was tried too, and a triplet if that won, if the gap was narrow or, in r²SCAN+rVV10, if one atom had filled and empty levels close together. A molecule with a small gap was tried at other total moments. Other methods began from r²SCAN+rVV10's moments, and on a slab kept an open shell's total. The lowest state is given, and that search can miss a lower one. The values in HSE06-D3(BJ), rev-vdW-DF2 and RPBE are such single points on r²SCAN+rVV10's structures, and not those methods' own minima or saddles. RPBE has no dispersion term, so can put a state that dispersion binds, as it does a large adsorbed molecule, far too high. Short launches in RPBE start each run, seed its spins, and print the charges of r²SCAN+rVV10's orbitals, which they then hold still. Their energies and forces, of which VASP can warn, aren't used. HSE06's exact exchange is on VASP's coarser grid (PRECFOCK = Fast), which by an estimate puts about 1% of such cases off by 0.02 to 0.05 eV, or over 10% of a small value.", "search": "Paths were searched with the potential PET-MAD (PET-MAD-S 1.6, learned from r²SCAN without spin), with D3(BJ) added. From 2 choices of reacting atoms it relaxed 205 poses with the bonds half made, tried to climb from 14 of them to saddles, and drove the bonds from 16 other starts, and found 18 paths, repeats included. 4 of the lowest paths were then tried in DFT. The record gives one that runs downhill from the gas if there is one, and otherwise the lowest, preferring those without side reactions. Each saddle has a negative curvature in DFT, and was followed down on both sides. A lower path, or another reaction altogether, may exist. Any barrier between the gas and the path's start wasn't searched for in DFT. Beside those counts, a second search from 27 new starts, with another learned potential, offered DFT two further paths. DFT's first path ends with a whole molecule of HCl, and has its top at +0.35 eV and its products at -0.20 eV, from the reactants apart in r²SCAN+rVV10. So DFT tried again with up to three other proposals that end in the named product, and the record gives the best of those.", "zero_point_terms": "They are harmonic, from the vibrations of 10 atoms at and around the reacting bonds, with all the others held. DFT's are from central differences of 0.03 Å, which soften the turning of an X–H, so that a free H₂'s or HF's reads up to about 200i cm⁻¹. "}, "known_errors": ["This sort of step hasn't been checked against measurements. Where 17 saddles from the same search were set against experiments, mostly for small molecules on silicon and metals, r²SCAN+rVV10's energy from the gas was off by 0.38 eV on average (70% of their mean size), and too low in 16. These checks, and any counts of repeated searches, are from calculations in our DFT code, another code. The quickest 26 of 28 steps that were searched afresh in both codes had the same sort of outcome, though in one a search found only a part of the path. Their r²SCAN+rVV10 barriers and other energies differed by a mean 0.018 eV (under 2%), and by at most 0.05 eV but for two reaction energies (0.13 and 0.28 eV), whose searches probably found different products. The other 2 weren't compared.", "In a random 44 steps with a whole barrier, a harder search from another seed moved that by a mean 0.04 eV (3%), and lowered no highest saddle by over 0.05 eV, but in two it found only a barrier 0.3 or 0.5 eV (5 or 48%) higher. Of eight with a partial or stray path, it lowered one by 1.05 eV (75% of those barriers' mean). Of 11 with no barrier, it gave a saddle in one. ", "Energies are electronic ones, extrapolated to no smearing, with no zero-point, thermal or entropy terms and no spin–orbit coupling. They hold for this slab and coverage, and the slab's size wasn't varied for this case."], "doubts": ["Some of these results are doubtful; see the notes after them."], "reacting_bonds": {"mechanism_searched": "The molecule's Cl goes to Al. Its H is drawn towards O, but may end elsewhere.", "site_and_mechanism": "over two bonded atoms", "bonds_to_form": ["Al148–Cl169"], "bonds_to_break": ["Cl169–H170"], "pairs_that_the_search_drew_together": ["O135–H170"], "bonds_free_to_break_or_stay": ["Al148–O135"]}, "outcome": "One saddle was found on the path. ", "values": [{"quantity": "barrier", "definition": "The energy of the saddle less that of the path's start.", "eV": {"r²SCAN+rVV10": 0.7, "HSE06-D3(BJ)": 0.75, "rev-vdW-DF2": 0.68, "RPBE": 0.87}, "agreement": "The slab's 3 methods with dispersion span 0.07 eV, or 10% of r²SCAN+rVV10's value.", "zero_point_term_to_add_eV": {"r²SCAN+rVV10": -0.05}}, {"quantity": "saddle's energy from the gas", "definition": "The energy of the saddle less that of the reactants apart. It's negative where the saddle lies below the gas's level.", "eV": {"r²SCAN+rVV10": 0.51, "HSE06-D3(BJ)": 0.55, "rev-vdW-DF2": 0.49, "RPBE": 1.26}, "agreement": "The slab's 3 methods with dispersion agree on the sign, and span 0.06 eV, or 12% of r²SCAN+rVV10's value. RPBE, without dispersion, has the same sign as r²SCAN+rVV10.", "zero_point_term_to_add_eV": {"r²SCAN+rVV10": 0.0}}, {"quantity": "reverse barrier", "definition": "The energy of the saddle less that of the path's end.", "eV": {"r²SCAN+rVV10": 0.56, "HSE06-D3(BJ)": 0.59, "rev-vdW-DF2": 0.52, "RPBE": 0.55}, "agreement": "The slab's 3 methods with dispersion span 0.07 eV, or 12% of r²SCAN+rVV10's value.", "zero_point_term_to_add_eV": {"r²SCAN+rVV10": -0.14}}, {"quantity": "largest rise", "definition": "Each method's own largest rise from one state to a later one, between the reactants and the products, among the states that it calculated. In r²SCAN+rVV10 it's from the path's start to the saddle.", "eV": {"r²SCAN+rVV10": 0.7, "HSE06-D3(BJ)": 0.75, "rev-vdW-DF2": 0.68, "RPBE": 1.26}, "agreement": "The slab's 3 methods with dispersion span 0.07 eV, or 10% of r²SCAN+rVV10's value.", "zero_point_term_to_add_eV": {"r²SCAN+rVV10": -0.05}}, {"quantity": "adsorption energy", "definition": "The energy of the path's start less that of the reactants apart. It's negative where the gas binds, before it reacts. Only places near the reacting sites were searched.", "eV": {"r²SCAN+rVV10": -0.2, "HSE06-D3(BJ)": -0.21, "rev-vdW-DF2": -0.19, "RPBE": 0.39}, "agreement": "The slab's 3 methods with dispersion agree on the sign, and span 0.02 eV, or 10% of r²SCAN+rVV10's value. RPBE, without dispersion, has the opposite sign to r²SCAN+rVV10.", "zero_point_term_to_add_eV": {"r²SCAN+rVV10": 0.05}}, {"quantity": "reaction energy", "definition": "The energy of the path's end less that of the reactants apart. It's negative where the step releases energy. The product is the minimum in which this path ends, and may not be the lowest.", "eV": {"r²SCAN+rVV10": -0.06, "HSE06-D3(BJ)": -0.04, "rev-vdW-DF2": -0.04, "RPBE": 0.71}, "agreement": "The slab's 3 methods with dispersion agree on the sign, and span 0.02 eV. RPBE, without dispersion, has the opposite sign to r²SCAN+rVV10.", "zero_point_term_to_add_eV": {"r²SCAN+rVV10": 0.14}}, {"quantity": "reaction energy to the lowest product found", "definition": "The energy of the same bond's splitting, to the lowest product of a separate search over sites and conformers, which a learned potential proposed and DFT relaxed. No path to that product was calculated. This case's series take this value. Its route or site: over two bonded atoms. In it O133 is bonded to H170, Al125, Al148 and Al116; Al148 is bonded to O135, O143, O133, Cl169 and Cl166; Cl169 is bonded to Al148; H170 is bonded to O133.", "eV": {"r²SCAN+rVV10": -0.18, "HSE06-D3(BJ)": -0.16, "rev-vdW-DF2": -0.16, "RPBE": 0.6}, "agreement": "The slab's 3 methods with dispersion agree on the sign, and span 0.02 eV, or 11% of r²SCAN+rVV10's value. RPBE, without dispersion, has the opposite sign to r²SCAN+rVV10."}], "rate_constants": {"about": "log₁₀ of rates in s⁻¹ over one saddle at one site, by harmonic transition-state theory. Each takes its method's energies, and r²SCAN+rVV10's quantum vibrations of the atoms that the zero-point terms cover, with those under 50 cm⁻¹ raised to that. The spread is that of the methods with dispersion. It isn't the whole error, since tunnelling, other paths, anharmonic motion and the other atoms' entropy are left out. None is given where a barrier is too low for the theory, or from a molecule that the method binds by under 3kT. They haven't been checked against measurements, and aren't rates of growth or etching.", "tables": [{"of": "From the gas over the saddle. It's for a free site and an ideal gas at 1 Torr, and holds while adsorbed molecules mostly desorb again. None is given where they would mostly fill the site.", "rates": [{"celsius": 25, "log10_per_second": {"r²SCAN+rVV10": -6.3, "HSE06-D3(BJ)": -7.0, "rev-vdW-DF2": -5.9, "RPBE": -19.0}, "spread_in_decades": 1.1}, {"celsius": 250, "log10_per_second": {"r²SCAN+rVV10": -2.8, "HSE06-D3(BJ)": -3.1, "rev-vdW-DF2": -2.5, "RPBE": -10.0}, "spread_in_decades": 0.6}, {"celsius": 600, "log10_per_second": {"r²SCAN+rVV10": -0.8, "HSE06-D3(BJ)": -1.0, "rev-vdW-DF2": -0.6, "RPBE": -5.1}, "spread_in_decades": 0.4}]}, {"of": "From the path's start over the saddle. The molecule can desorb instead, so this doesn't rank gases by how readily they react.", "rates": [{"celsius": 25, "log10_per_second": {"r²SCAN+rVV10": 0.9, "HSE06-D3(BJ)": 0.1, "rev-vdW-DF2": 1.4, "RPBE": null}, "spread_in_decades": 1.3}, {"celsius": 250, "log10_per_second": {"r²SCAN+rVV10": 5.6, "HSE06-D3(BJ)": 5.1, "rev-vdW-DF2": 5.9, "RPBE": null}, "spread_in_decades": 0.8}]}, {"of": "Backwards from the path's end over the saddle.", "rates": [{"celsius": 25, "log10_per_second": {"r²SCAN+rVV10": 5.6, "HSE06-D3(BJ)": 5.2, "rev-vdW-DF2": 6.3, "RPBE": 5.9}, "spread_in_decades": 1.1}, {"celsius": 250, "log10_per_second": {"r²SCAN+rVV10": 8.7, "HSE06-D3(BJ)": 8.5, "rev-vdW-DF2": 9.1, "RPBE": 8.9}, "spread_in_decades": 0.6}, {"celsius": 600, "log10_per_second": {"r²SCAN+rVV10": 10.5, "HSE06-D3(BJ)": 10.3, "rev-vdW-DF2": 10.7, "RPBE": 10.6}, "spread_in_decades": 0.4}]}]}, "states": {"about": "All of these are r²SCAN+rVV10's, unless a key names another method. An atom's number is its place in the cell, and a bonded neighbour is any atom within about 1.3 times the sum of the covalent radii, which at a saddle can be a mere contact. Energies count from the surface before the step, with any arriving gas far away. An imaginary wavenumber is from DFT's curvature along a direction that the optimiser's model gave, so its size is roughly a lower limit. Stiff vibrations are the harmonic ones above 1300 cm⁻¹, of the atoms around the reacting bonds alone. A slab's gap and edges are those of the whole thin slab at its k-points, surface states and underside included, so they aren't the material's own. Where a molecule has no bound empty level, its LUMO is a state of its box. The dipole is the whole cell's, and is positive where its positive end is on top. Bader's charges are from VASP's smooth valence density, in basins that critic2 found, and in tests lay up to 0.23 e from those of our DFT code (about 6% of Si's, and 10% of H's). ", "in_order": [{"state": "the surface before the step", "is": "a minimum", "lengths_Å": {"Al148–O135": 1.74}, "stiff_vibrations_per_cm": [3599], "bonded_neighbours_Å": {"O135": "Al148 1.74, Al120 1.78, Al113 1.88", "Al148": "O135 1.74, O133 1.75, O143 1.84, Cl166 2.09"}, "bader_charges_e": {"O135": -1.65, "Al148": 2.46}, "gap_eV": {"r²SCAN+rVV10": 5.96, "HSE06-D3(BJ)": 6.88}, "band_edges_from_the_vacuum_eV": {"r²SCAN+rVV10": {"highest_filled": -8.77, "lowest_empty": -2.81}, "HSE06-D3(BJ)": {"highest_filled": -9.46, "lowest_empty": -2.58}}, "dipole_e_Å": -0.01}, {"state": "the arriving gas", "is": "a molecule of HCl", "lengths_Å": {"Cl169–H170": 1.28}, "stiff_vibrations_per_cm": [2979], "bonded_neighbours_Å": {"Cl169": "H170 1.28", "H170": "Cl169 1.28"}, "bader_charges_e": {"Cl169": -0.3, "H170": 0.3}, "homo_lumo_gap_eV": {"r²SCAN+rVV10": 7.79, "HSE06-D3(BJ)": 8.3}}, {"state": "the path's start", "is": "a minimum", "energy_eV": -0.2, "lengths_Å": {"Al148–Cl169": 3.79, "Cl169–H170": 1.3, "O135–H170": 3.98, "Al148–O135": 1.73}, "stiff_vibrations_per_cm": [2592, 3572], "bonded_neighbours_Å": {"O135": "Al148 1.73, Al120 1.79, Al113 1.91", "Al148": "O135 1.73, O133 1.74, O143 1.84, Cl166 2.13", "Cl169": "H170 1.30", "H170": "Cl169 1.30"}, "bader_charges_e": {"O135": -1.65, "Al148": 2.46, "Cl169": -0.37, "H170": 0.36, "sum over the atoms from the gas": -0.01}, "gap_eV": {"r²SCAN+rVV10": 5.97, "HSE06-D3(BJ)": 6.87}, "dipole_e_Å": 0.14}, {"state": "the saddle", "is": "a saddle", "energy_eV": 0.51, "lengths_Å": {"Al148–Cl169": 2.77, "Cl169–H170": 1.48, "O135–H170": 1.33, "Al148–O135": 1.84}, "angles_deg": {"H170–Cl169–Al148": 51, "O135–Al148–Cl169": 69}, "imaginary_wavenumber_per_cm": 586, "stiff_vibrations_per_cm": [1349, 3360], "bonded_neighbours_Å": {"O135": "Al148 1.84, Al120 1.86, Al113 2.03", "Al148": "O133 1.74, O135 1.84, O143 1.87, Cl166 2.14, Cl169 2.77", "Cl169": "H170 1.48, Al148 2.77", "H170": "Cl169 1.48"}, "bader_charges_e": {"O135": -1.56, "Al148": 2.46, "Cl169": -0.55, "H170": 0.47, "sum over the atoms from the gas": -0.08}, "gap_eV": {"r²SCAN+rVV10": 5.64, "HSE06-D3(BJ)": 6.5}, "dipole_e_Å": -0.03}, {"state": "the path's end", "is": "a minimum", "energy_eV": -0.06, "lengths_Å": {"Al148–Cl169": 2.25, "Cl169–H170": 2.42, "O135–H170": 0.98, "Al148–O135": 2.02}, "stiff_vibrations_per_cm": [3180, 3580], "bonded_neighbours_Å": {"O135": "H170 0.98, Al120 1.91, Al148 2.02, Al113 2.10", "Al148": "O133 1.74, O143 1.98, O135 2.02, Cl166 2.18, Cl169 2.25", "Cl169": "Al148 2.25", "H170": "O135 0.98"}, "bader_charges_e": {"O135": -1.51, "Al148": 2.46, "Cl169": -0.74, "H170": 0.64, "sum over the atoms from the gas": -0.1}, "gap_eV": {"r²SCAN+rVV10": 5.51, "HSE06-D3(BJ)": 6.35}, "dipole_e_Å": -0.09}]}, "structures": {"about": "Positions in Å of the reacting groups and the atoms that hold them, with the vacuum along +z. The minima and saddles are r²SCAN+rVV10's. The slab is periodic in its plane, so two bonded atoms may be printed a cell apart.", "the path's start": "Al113 -1.83 2.07 14.01; Al120 -0.84 4.60 14.36; O133 -3.78 5.72 15.20; O135 -2.00 3.54 15.22; O143 -4.83 3.05 15.27; Al148 -3.48 4.14 15.87; Cl166 -3.90 3.84 17.94; Cl169 -1.95 6.49 18.43; H170 -2.92 5.61 18.50", "the saddle": "Al113 -1.84 2.04 14.01; Al120 -0.85 4.61 14.33; O133 -3.81 5.75 15.20; O135 -2.03 3.58 15.33; O143 -4.82 3.07 15.22; Al148 -3.60 4.23 16.03; Cl166 -4.61 3.90 17.88; Cl169 -1.49 4.64 17.77; H170 -1.54 3.82 16.54", "the path's end": "Al113 -1.84 2.00 13.95; Al120 -0.85 4.63 14.32; O133 -3.84 5.76 15.20; O135 -2.06 3.57 15.34; O143 -4.79 3.11 15.24; Al148 -3.66 4.39 16.26; Cl166 -5.04 3.87 17.86; Cl169 -2.14 5.07 17.76; H170 -1.59 3.34 16.16"}, "notes_on_the_results": {"doubts": ["Another proposed path, which might be lower, came to nothing in DFT. A fragment took another site first."]}, "run_times": ["search for the step's paths with the learned potential PET-MAD and D3(BJ) (170 atoms): 5,709 s on 16 vCPUs (AMD EPYC).", "starts for a second search with the learned potential PET-MAD and D3(BJ) (170 atoms): 434 s on 8 vCPUs (AMD EPYC).", "searches for saddles and their ends with a learned potential, and not DFT (170 atoms): 47 s on one shared H100.", "single points on a second search's paths with the learned potential PET-MAD and D3(BJ) (170 atoms): 175 s on 4 vCPUs (AMD EPYC).", "r²SCAN+rVV10 relaxation in VASP, with the learned potential PET-MAD choosing the steps, 8 runs (168 to 170 atoms): 719 to 4,772 s each on 32 vCPUs (AMD EPYC, Intel Xeon).", "r²SCAN+rVV10 single point in VASP, after a rough start in RPBE, 14 runs (168 to 170 atoms): 295 to 604 s each on 32 vCPUs (AMD EPYC, Intel Xeon).", "r²SCAN+rVV10 relaxation of a molecule in VASP, with the learned potential PET-MAD choosing the steps (2 atoms): 57 s on 8 vCPUs (AMD EPYC).", "r²SCAN+rVV10 single point of a molecule in VASP, after a rough start in RPBE (2 atoms): 91 s on 8 vCPUs (AMD EPYC).", "r²SCAN+rVV10 search for saddles and their ends in VASP, with the learned potential PET-MAD choosing the steps, 2 runs (170 atoms): 5,442 to 33,318 s each on 32 vCPUs (AMD EPYC).", "search for the lowest product with the learned potential PET-MAD and D3(BJ) (170 atoms): 512 s on 16 vCPUs (Intel Xeon).", "rev-vdW-DF2 single point in VASP, after a rough start in RPBE, 8 runs (168 to 170 atoms): 242 to 366 s each on 16 vCPUs (AMD EPYC, Intel Xeon).", "RPBE single point in VASP, after a rough start in RPBE, 8 runs (168 to 170 atoms): 245 to 465 s each on 16 vCPUs (AMD EPYC, Intel Xeon).", "HSE06-D3(BJ) single point in VASP, after a rough start in RPBE, 8 runs (168 to 170 atoms): 527 to 997 s each on 32 vCPUs (AMD EPYC, Intel Xeon).", "rev-vdW-DF2 single point of a molecule in VASP, after a rough start in RPBE (2 atoms): 48 s on 8 vCPUs (AMD EPYC).", "RPBE single point of a molecule in VASP, after a rough start in RPBE (2 atoms): 26 s on 8 vCPUs (AMD EPYC).", "HSE06-D3(BJ) single point of a molecule in VASP, after a rough start in RPBE (2 atoms): 37 s on 8 vCPUs (AMD EPYC).", "r²SCAN+rVV10 force constants by finite differences in VASP, 7 runs (168 to 170 atoms): 4,672 to 11,113 s each on 32 vCPUs (AMD EPYC).", "r²SCAN+rVV10 force constants by finite differences in VASP (2 atoms): 359 s on 8 vCPUs (AMD EPYC)."]}